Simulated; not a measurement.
{"formula": "LiUTa2N4", "space_group": "P2/m", "property": "magnetic ground state among collinear orders", "method": {"name": "r²SCAN", "program": "dft", "known_error": "On compounds of Ce, Yb and the actinides in our tests, it told rightly whether a magnet has a net moment or is an antiferromagnet in 29 of 41, and gave moments to 30 of 43 that have no magnetic order. Its competing phases and elements may have used any of our builds. Put on one zero, their energies agreed within 0.13 meV per atom in nine of ten, but about one magnetic run in fifty ended in another state."}, "notes": ["The moments are spins alone, and a site's is that within a sphere whose radius is about 0.4 of its atom's shortest bond.", "A label such as N1 counts that element's sites, in the structure's order.", "The values with spin–orbit coupling rest on a further run, with no atom moved and the spins started along c. All the others leave it out. A small change in an actinide's spin doesn't show that the coupling matters little.", "A partly filled 5f shell has several states in r²SCAN, and a calculation can end in one that is up to 0.1 eV per atom above the lowest, with another gap and another ranking of the magnetic orders. In our tests, r²SCAN's volumes for metals with moments on uranium ran from 4% too small to 7% too large. In our tests against measurement, r²SCAN bound U₂N₃ too strongly, by 0.12 to 0.15 eV per atom, though it had UN's formation energy right.", "The moments on uranium are the spins alone, without the orbital moment, which opposes the spin and is usually as large or larger. The real moments on uranium, and their order, may be quite different, and in many such metals they vanish.", "DFT can miss strong correlation in the 5f bands of uranium, so the real states at the Fermi level may be quite different.", "r²SCAN can give a metal moments that are too large, or that the real one lacks, and can choose the wrong order."], "caution": "Some of these results are doubtful; see the notes after them.", "structure": {"cell": {"a": 5.416, "b": 3.159, "c": 5.525, "beta": 107.31}, "sites": [["Li", "1a", 0, 0, 0], ["U", "1e", 0.5, 0.5, 0], ["Ta", "1f", 0, 0.5, 0.5], ["Ta", "1g", 0.5, 0, 0.5], ["N", "2m", 0.226, 0, 0.7328], ["N", "2n", 0.2596, 0.5, 0.2746]], "relaxed_in": "r²SCAN", "starting_structure": "a calculated one from the Alexandria database"}, "values": {"magnetic_order": "antiferromagnetic", "kind_of_order_is_decided_in_this_method": true, "net_moment_μB_per_formula_unit": 0.0, "site_moments_μB": {"U": [0.97, -0.97], "N1": [0.03, -0.03], "N2": [0.03, -0.03]}, "with_spin_orbit": {"sizes_of_spin_moments_μB": {"U": 0.71}}, "without_it_on_the_same_k_points": {"sizes_of_spin_moments_μB": {"U": 0.92}}, "list_of_orders": [{"order": "the ground state's order (spins opposed in none of the U–U pairs at 3.16 Å, all at 5.41 Å and all at 5.53 Å)", "energy_meV_per_magnetic_atom": -13.9}, {"order": "spins opposed in none of the U–U pairs at 3.16 Å, half at 5.41 Å and all at 5.53 Å", "energy_meV_per_magnetic_atom": -9.3}, {"order": "spins opposed in none of the U–U pairs at 3.16 Å, none at 5.41 Å and all at 5.53 Å", "energy_meV_per_magnetic_atom": -8.8}, {"order": "parallel spins", "energy_meV_per_magnetic_atom": 0}, {"order": "spins opposed in all of the U–U pairs at 3.16 Å, all at 5.41 Å and all at 5.53 Å (0.8 μB on U)", "energy_meV_per_magnetic_atom": 59}]}, "ground_state": {"method": "r²SCAN", "program": "dft", "energy_above_hull_meV_per_atom": 48}, "notes_on_the_results": {"notes": ["By their coarse meshes of k-points, the list's energies can be several meV off.", "Spins are parallel out to 3.16 Å, and opposed in all of the U–U pairs at 5.42 Å and in all at 5.53 Å. The spins form alternating (1 0 −1) layers, 4.4 Å apart.", "This is the lowest state found from 11 collinear starts. The list's distances and energies, per U, are from rougher runs with fewer k-points, on the structure relaxed from parallel spins. With the two compared states relaxed and with the full k-points, this state lies 16.9 meV per U below parallel spins. The list leaves out further states, from +10.5 up."]}}